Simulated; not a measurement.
{"formula": "CuMnIrO6", "space_group": "P-1", "property": "Mössbauer parameters", "of": {"nucleus": "193Ir"}, "method": {"name": "r²SCAN", "program": "dft", "known_error": "These runs use the DFT code's usual PAW data, as the ground state did."}, "notes": ["The hyperfine field rests on the calculated magnetic order, leaves out its orbital and dipolar parts, which can be as large, and isn't given as a value. It has hardly been tested at this nucleus, and may be several times off.", "Spin–orbit coupling is left out, which can move the gradients at and beside Ir. In our tests it moved some heavy elements' by next to nothing, and Bi's in Bi₂Se₃ by over half.", "The gradients are those of the magnetic state, whose order, uneven filling of the orbitals or slight distortion can give a site a gradient or an asymmetry that the structure's symmetry forbids.", "The gradient at Ir depends on how its open d shell is filled, which spin–orbit coupling, left out here, can change. In our tests on four salts of Fe with nearly degenerate d orbitals, the splittings were mostly 1.6 to 3 times too large.", "The remaining notes are on the crystal's structure and ground state.", "With spin–orbit coupling a gap in r²SCAN+U is usually too narrow, so it needn't be nearer the real one than the gap without.", "The magnetic orders were compared without spin–orbit coupling, which is strong on Ir, and can change which is lowest.", "r²SCAN+U can choose the wrong magnetic order, or give one to a crystal that really has none.", "Where Cu is beyond divalent, the gap and the moments can be false: r²SCAN with a U gave both to LaCuO₃, whose films are paramagnetic metals (Wang et al., arXiv:2504.07369, 2025).", "With a U, an order of the d orbitals can distort a crystal far more than it really does."], "caution": "The crystal's structure or ground state is in some doubt; see the notes after the results.", "values": {"sites": {"Ir": {"isomer_shift_mm_per_s": 0.67, "quadrupole_splitting_mm_per_s": 1.59, "Vzz_1e21_V_per_m2": 9.95, "asymmetry": 0.48, "Vzz_axis": "at 73° to its shortest bond (to O)", "contact_hyperfine_field_T": null}}}, "structure": {"cell": {"a": 4.903, "b": 4.91, "c": 8.828, "alpha": 93.15, "beta": 92.55, "gamma": 117.65}, "sites": [["Cu", "1a", 0, 0, 0], ["Cu", "1b", 0, 0, 0.5], ["Mn", "2i", 0.3292, 0.6697, 0.2497], ["Ir", "2i", 0.3345, 0.6673, 0.7489], ["O", "2i", 0.008, 0.6605, 0.8678], ["O", "2i", 0.0152, 0.6649, 0.3708], ["O", "2i", 0.3327, 0.9812, 0.1318], ["O", "2i", 0.3412, 0.9929, 0.6327], ["O", "2i", 0.3719, 0.382, 0.3656], ["O", "2i", 0.3826, 0.3773, 0.8652]], "relaxed_in": "r²SCAN+U (U = 3 eV on Cu and 1.7 eV on Mn)", "starting_structure": "a calculated one from the Alexandria database"}, "ground_state": {"method": "r²SCAN+U", "program": "dft", "energy_above_hull_meV_per_atom": 65, "magnetic_order": "antiferromagnetic"}, "notes_on_the_results": {"notes": ["The parameters are for atoms at rest. Velocities are for the γ ray of 73 keV. They are calculated without the U, on the structure and in the magnetic order that r²SCAN+U gave. The splitting has the sign of eQVzz, for the ground level's tabulated quadrupole moment Q of +751 mb (Stone, IAEA, INDC(NDS)-0833, 2021).", "At Ir the calculation gives a contact hyperfine field of size 79.1 T.", "By Löwdin's projections in the DFT code, Ir's d orbitals hold 6.62 electrons, and dxy + dx²−y² − (dxz + dyz)/2 − dz² is −0.03, with z along the axis of Vzz. These counts move charge from anions to cations, so they compare only between sites with like neighbours, and to about 0.03 electron. A positive imbalance makes Vzz more positive, but uneven p orbitals, which aren't counted, often outweigh it.", "The isomer shift is against Ir metal, from the density at the nucleus by a straight line that is fitted to the measured shifts of 7 sites. So few sites make the known error itself unsure, and five of them are complex ions, which we calculated in salts of our own choice.", "The remaining notes are on the crystal's structure and ground state.", "The crystal's structure is within 0.1 Å of space group C2/c.", "The crystal's relaxation began in space group P-31c with 18 atoms in the primitive cell, and didn't keep that symmetry.", "The electrons with a U may settle in several states, and this is the lowest that a search found in this cell.", "The ground state's band edges weren't searched for again with spin–orbit coupling, so its gap with that may be too wide.", "The crystal has moments on Ir, which has no U, and in our tests on such compounds the gap in r²SCAN+U was typically a third of HSE06's."]}, "run_times": {"this_property": ["r²SCAN single point with electric field gradients (36 atoms, 128 k-points, spin-polarised): 2.5 min on 16 vCPUs (Intel Xeon).", "r²SCAN single point, 3 runs (36 atoms, spin-polarised): from 42 s (24 k-points) to 2.4 min (128 k-points) on 16 vCPUs (AMD EPYC), summing to 4.5 min.", "Together these used 1.9 vCPU-hours."]}}